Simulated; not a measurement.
{"formula": "ScFeRuSi2", "space_group": "I-4m2", "property": "Bader charges", "method": {"name": "r²SCAN, with Bader's analysis of the density", "program": "our DFT code", "known_error": "In our tests on over 100 crystals, our DFT code's and VASP's mean charges of an element differed by 0.01 e in the median, and by about 0.3 e at most, in perchlorates, where our DFT code's match a calculation with all the electrons."}, "notes": ["A Bader charge is not an oxidation state: in a salt it's usually smaller, and in an alloy it also counts how the atoms share the space.", "Our own script averages the atoms' charges, and gives any maximum of the density on a bond between two like atoms of a non-metal or metalloid to those atoms.", "Electrons between the atoms, as in an electride, count as an atom's unless the density has a maximum there.", "The remaining notes are on the crystal's structure and ground state.", "r²SCAN puts the magnetic metals Cr, Fe and Co too low in energy beside many of their compounds, so one that has been made can seem unstable, most of all where that element is among its competing phases.", "r²SCAN can give a metal moments that are too large, or that the real one lacks, and can choose the wrong order."], "caution": "The crystal's structure or ground state is in some doubt; see the notes after the results.", "values": {"mean_charges_e": {"Sc": 1.63, "Fe": 0.13, "Ru": -1.18, "Si": -0.29}, "mean_basin_volumes_Å3": {"Sc": 11.2, "Fe": 12.4, "Ru": 19.5, "Si": 15.9}}, "structure": {"cell": {"a": 3.846, "c": 10.141}, "sites": [["Sc", "2a", 0, 0, 0], ["Fe", "2c", 0, 0.5, 0.25], ["Ru", "2d", 0, 0.5, 0.75], ["Si", "4e", 0, 0, 0.3847]], "relaxed_in": "r²SCAN", "starting_structure": "a calculated one from the Alexandria database"}, "ground_state": {"method": "r²SCAN", "program": "our DFT code", "energy_above_hull_meV_per_atom": 86, "magnetic_order": "antiferromagnetic"}, "notes_on_the_results": {"notes": ["The remaining notes are on the crystal's structure and ground state.", "In its magnetic order, a distortion shifts atoms by up to 0.01 Å, which is averaged out in the structure that is given."]}, "run_times": {"this_property": ["Our DFT code, r²SCAN single point with Bader charges (10 atoms, 750 k-points, spin-polarised): 51 s on 16 vCPUs (Intel Xeon)."]}}